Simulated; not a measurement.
{"formula": "Ba2CoWO6", "space_group": "Fm-3m", "property": "Bader charges", "method": {"name": "r²SCAN+U (U = 2.3 eV on Co and 3 eV on W), with Bader's analysis of the density", "program": "our DFT code", "known_error": "In our tests on over 100 crystals, our DFT code's and VASP's mean charges of an element differed by 0.01 e in the median, and by about 0.3 e at most, in perchlorates, where our DFT code's match a calculation with all the electrons."}, "notes": ["A Bader charge is not an oxidation state: in a salt it's usually smaller, and in an alloy it also counts how the atoms share the space.", "Our own script averages the atoms' charges, and gives any maximum of the density on a bond between two like atoms of a non-metal or metalloid to those atoms.", "The values leave out spin–orbit coupling.", "The remaining notes are on the crystal's structure and ground state.", "In our tests on oxides, the gap in r²SCAN with a U missed measured ones by 0.5 eV on average, and was about as often too wide as too narrow.", "r²SCAN+U can choose the wrong magnetic order, or give one to a crystal that really has none."], "values": {"mean_charges_e": {"Ba": 1.6, "Co": 1.44, "W": 3.14, "O": -1.3}, "mean_basin_volumes_Å3": {"Ba": 21.1, "Co": 9.2, "W": 8.4, "O": 12.4}}, "structure": {"cell": {"a": 8.125}, "sites": [["Ba", "8c", 0.25, 0.25, 0.25], ["Co", "4a", 0, 0, 0], ["W", "4b", 0.5, 0.5, 0.5], ["O", "24e", 0.2627, 0, 0]], "relaxed_in": "r²SCAN+U (U = 2.3 eV on Co and 3 eV on W)", "starting_structure": "a measured one from the Crystallography Open Database"}, "ground_state": {"method": "r²SCAN+U", "program": "our DFT code", "energy_above_hull_meV_per_atom": 0, "magnetic_order": "antiferromagnetic"}, "run_times": {"this_property": ["Our DFT code, r²SCAN+U single point with Bader charges (20 atoms, 200 k-points, spin-polarised): 2.4 min on 16 vCPUs (Intel Xeon)."]}}